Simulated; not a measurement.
{"formula": "Nd3NS3", "space_group": "Pnma", "property": "electric field gradients and quadrupole couplings", "method": {"name": "r²SCAN", "program": "our DFT code", "known_error": "In our tests on 74 crystals, 83 quadrupole couplings of various elements lay typically 10% from the measured ones, and within 25% four times in five, though small ones can be far off."}, "notes": ["The gradients are for atoms at rest. Vzz is the tensor's principal value of largest size. A coupling is the size of eQVzz/h, for the isotope's tabulated quadrupole moment Q (Stone, IAEA, INDC(NDS)-0833, 2021). A site's number counts its element's sites in the structure's order.", "Any hyperfine field from the 4f moments of Nd is left out.", "The remaining notes are on the crystal's structure and ground state.", "Nd is calculated as trivalent, with its 4f electrons held in the core, so their moment and levels are left out. Its PAW file is pslibrary's, regenerated with an added f projector that was set by agreement with VASP.", "The gap in r²SCAN is typically 20 to 30% too narrow, by our tests."], "caution": "Some of these results are doubtful; see the notes after them.", "values": {"sites": {"Nd1": {"Vzz_1e21_V_per_m2": null}, "Nd2": {"Vzz_1e21_V_per_m2": null}, "Nd3": {"Vzz_1e21_V_per_m2": null}, "N": {"Vzz_1e21_V_per_m2": 0.96, "asymmetry": 0.42, "Vzz_axis": "towards a neighbouring Nd", "isotope": "14N", "quadrupole_coupling_size_MHz": 0.475, "highest_NQR_line_MHz": 0.406}, "S1": {"Vzz_1e21_V_per_m2": -0.41, "asymmetry": 0.05, "isotope": "33S", "quadrupole_coupling_size_MHz": 0.682, "highest_NQR_line_MHz": 0.341}, "S2": {"Vzz_1e21_V_per_m2": -2.27, "asymmetry": 0.31, "isotope": "33S", "quadrupole_coupling_size_MHz": 3.8, "highest_NQR_line_MHz": 1.93}, "S3": {"Vzz_1e21_V_per_m2": -1.3, "asymmetry": 0.14, "isotope": "33S", "quadrupole_coupling_size_MHz": 2.18, "highest_NQR_line_MHz": 1.1}}}, "structure": {"cell": {"a": 12.288, "b": 4.025, "c": 13.175}, "sites": [["Nd", "4c", 0.0432, 0.25, 0.148], ["Nd", "4c", 0.0788, 0.25, 0.6285], ["Nd", "4c", 0.2191, 0.25, 0.8651], ["N", "4c", 0.0434, 0.25, 0.798], ["S", "4c", 0.085, 0.25, 0.3939], ["S", "4c", 0.2719, 0.25, 0.1958], ["S", "4c", 0.3633, 0.25, 0.4946]], "relaxed_in": "r²SCAN", "starting_structure": "a calculated one from the Materials Project"}, "ground_state": {"method": "r²SCAN", "program": "our DFT code", "energy_above_hull_meV_per_atom": 0, "magnetic_order_without_4f_moments": "none"}, "notes_on_the_results": {"notes": ["In 10²¹ V/m², Vzz comes out as +15.3 (asymmetry 0.80) at Nd1, −11.3 (asymmetry 0.26) at Nd2 and +7.32 (asymmetry 0.76) at Nd3. That isn't given as a value, since the 4f electrons are frozen as a round shell, which leaves out their own gradient.", "By Löwdin's projections, N's p orbital along the axis of Vzz holds 1.38 electrons, and the two across it 1.40 each on average. These counts move charge from anions to cations, so they compare only between sites with like neighbours, and to about 0.03 electron. In our tests an imbalance of under 0.2 electron followed the gradient poorly.", "Where the asymmetry is near 1, Vzz's sign and axis say little."]}, "run_times": {"this_property": ["Our DFT code, r²SCAN single point with electric field gradients (28 atoms, 81 k-points): 11 s on 16 vCPUs (AMD EPYC).", "Our DFT code, r²SCAN single point (28 atoms, 81 k-points): 21 s on 16 vCPUs (AMD EPYC).", "Together these used 8.5 vCPU-minutes."]}}